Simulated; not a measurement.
{"formula": "Mg2HfTiN4", "space_group": "P2/m", "property": "phonon spectrum", "method": {"name": "harmonic phonons by finite displacements in r²SCAN", "program": "Our DFT code for the forces and phonopy 4.13 for the interpolation, with our own scripts for the force constants and sums", "known_error": "In our tests of r²SCAN, 11 of 136 crystals with a measured structure had an imaginary mode, and in 7 crystals whose lowest mode was at 20i to 73i cm⁻¹, VASP's lay within 9 cm⁻¹ of it."}, "notes": ["The force constants are from frozen waves at 12 distinct wavevectors, on a superlattice that is at least 10 Å across.", "The LO–TO splitting is from Born charges and ε∞ found by perturbation theory in our DFT code with r²SCAN.", "The zone's boundary is listed only where a wave doubles the cell.", "The dispersion's lines are in the reciprocal axes of the conventional cell, and run from Γ up to the wave that doubles the primitive cell. A point with * is interpolated, which is least sure for the lowest branches, and can make a real mode imaginary. At ζ = 0 the longitudinal modes have their shift for that direction.", "A negative frequency is an imaginary one.", "Wavevectors q are in the reciprocal axes of the conventional cell.", "The values leave out spin–orbit coupling."], "caution": "Some of these results are doubtful; see the notes after them.", "values": {"has_imaginary_modes": true, "most_imaginary_frequency_cm-1": -181, "most_imaginary_at": "Γ", "highest_frequency_cm-1": 719, "optical_frequencies_at_gamma_cm-1": [-181, 69, 128, 160, 245, 258, 299, 308, 316, 360, 406, 410, 430, 455, 459, 488, 531, 533, 608, 644, 711], "frequencies_at_zone_boundary_cm-1": {"q = (0, 0, 1/2)": [-167, 37, 89, 120, 204, 204, 205, 248, 253, 261, 325, 347, 361, 394, 420, 439, 472, 491, 542, 568, 570, 650, 674, 718], "q = (1/2, 0, 1/2)": [-153, 108, 128, 168, 189, 225, 232, 276, 291, 297, 306, 333, 367, 403, 403, 444, 449, 457, 536, 540, 605, 632, 680, 703], "q = (1/2, 0, 0)": [-150, 98, 100, 157, 177, 216, 228, 267, 279, 306, 322, 350, 353, 391, 398, 425, 442, 491, 540, 568, 613, 627, 690, 713], "q = (1/2, 1/2, 0)": [-98, 88, 124, 131, 238, 273, 292, 318, 335, 336, 346, 353, 392, 436, 438, 476, 487, 502, 555, 569, 576, 604, 633, 705], "q = (1/2, 1/2, 1/2)": [-97, 69, 88, 112, 239, 247, 257, 275, 321, 343, 387, 389, 405, 408, 439, 449, 450, 507, 516, 533, 603, 606, 642, 719], "q = (0, 1/2, 0)": [-32, 118, 163, 234, 248, 282, 282, 304, 329, 336, 337, 392, 407, 429, 473, 474, 522, 527, 536, 570, 579, 589, 624, 700], "q = (0, 1/2, 1/2)": [-30, 119, 157, 216, 241, 257, 265, 328, 329, 331, 380, 388, 391, 413, 451, 464, 492, 501, 523, 557, 608, 614, 622, 696]}, "dispersion_cm-1": {"(ζ, 0, 0)": {"ζ = 0": [-181, 0, 0, 0, 111, 160, 186, 258, 288, 299, 312, 356, 406, 410, 411, 453, 455, 485, 531, 533, 602, 644, 688, 711], "ζ = 1/8*": [-176, 37, 40, 66, 120, 164, 191, 256, 286, 299, 314, 357, 402, 405, 416, 450, 452, 484, 528, 534, 605, 644, 689, 712], "ζ = 1/4*": [-165, 69, 73, 124, 140, 177, 210, 250, 281, 302, 321, 357, 395, 400, 403, 444, 447, 486, 532, 537, 611, 641, 691, 714], "ζ = 3/8*": [-154, 92, 92, 151, 166, 198, 240, 246, 273, 305, 334, 345, 373, 394, 397, 432, 443, 490, 539, 553, 615, 632, 691, 714], "ζ = 1/2": [-150, 98, 100, 157, 177, 216, 228, 267, 279, 306, 322, 350, 353, 391, 398, 425, 442, 491, 540, 568, 613, 627, 690, 713]}, "(0, ζ, 0)": {"ζ = 0": [0, 0, 0, 69, 109, 128, 196, 245, 265, 308, 316, 360, 406, 410, 422, 430, 459, 488, 531, 533, 608, 644, 681, 711], "ζ = 1/8*": [47, 62, 108, 108, 144, 173, 214, 246, 282, 310, 320, 360, 393, 409, 424, 465, 466, 480, 531, 547, 601, 635, 684, 703], "ζ = 1/4": [69, 94, 131, 180, 207, 243, 249, 266, 316, 324, 339, 360, 372, 404, 421, 471, 492, 527, 539, 562, 584, 613, 673, 697], "ζ = 3/8*": [42, 111, 155, 220, 240, 266, 273, 318, 319, 326, 361, 371, 382, 409, 449, 474, 518, 539, 548, 555, 579, 597, 642, 700], "ζ = 1/2": [-32, 118, 163, 234, 248, 282, 282, 304, 329, 336, 337, 392, 407, 429, 473, 474, 522, 527, 536, 570, 579, 589, 624, 700]}, "(0, 0, ζ)": {"ζ = 0": [-181, 0, 0, 0, 72, 131, 160, 245, 258, 299, 309, 350, 406, 410, 422, 454, 455, 471, 531, 533, 601, 644, 686, 711], "ζ = 1/8*": [-178, 31, 35, 63, 85, 141, 164, 248, 257, 295, 308, 346, 408, 412, 426, 448, 453, 473, 534, 535, 598, 646, 685, 713], "ζ = 1/4*": [-173, 39, 64, 97, 131, 171, 176, 250, 256, 284, 311, 338, 403, 412, 424, 446, 448, 482, 538, 542, 590, 649, 681, 715], "ζ = 3/8*": [-169, 38, 83, 114, 173, 194, 205, 247, 254, 269, 323, 333, 382, 404, 418, 442, 463, 489, 541, 554, 581, 650, 676, 717], "ζ = 1/2": [-167, 37, 89, 120, 204, 204, 205, 248, 253, 261, 325, 347, 361, 394, 420, 439, 472, 491, 542, 568, 570, 650, 674, 718]}}, "density_of_states": {"bin_width_cm-1": 40, "percent_of_modes": [0, 2, 6, 5, 4, 4, 9, 6, 9, 9, 7, 6, 6, 8, 4, 5, 3, 5], "percent_imaginary": 1.6}, "mean_frequency_cm-1": null, "zero_point_energy_meV_per_atom": null, "vibrational_entropy_J_per_K_mol_atoms": null, "isochoric_heat_capacity_J_per_K_mol_atoms": null}, "structure": {"cell": {"a": 5.363, "b": 3.103, "c": 5.36, "beta": 109.45}, "sites": [["Mg", "1a", 0, 0, 0], ["Mg", "1e", 0.5, 0.5, 0], ["Hf", "1f", 0, 0.5, 0.5], ["Ti", "1g", 0.5, 0, 0.5], ["N", "2m", 0.2532, 0, 0.7356], ["N", "2n", 0.2639, 0.5, 0.2685]], "relaxed_in": "r²SCAN", "starting_structure": "a calculated one from the Alexandria database"}, "ground_state": {"method": "r²SCAN", "program": "our DFT code", "energy_above_hull_meV_per_atom": 30, "magnetic_order": "none"}, "notes_on_the_results": {"notes": ["There are imaginary modes at 8 of the 12 wavevectors that were calculated. The lowest calculated mode is 181i cm⁻¹ at Γ. It has 64% of its kinetic energy on Ti and 31% on N, and moves the atoms mostly along b. Ti moves furthest. So the crystal would distort at 0 K, unless zero-point motion prevents it. Heat can make such a structure stable, which harmonic phonons can't show.", "The optical frequencies at Γ are without the shift of the longitudinal modes, which takes none above the highest.", "The sums over the modes don't count as values, since they need every mode to be real. With every imaginary mode, which is 1.6% of all, taken as a real one of the same size, the sums over the zone give a mean frequency of 379 cm⁻¹, a zero-point energy of 70.4 meV per atom, and at 298 K an entropy of 17.3 and a heat capacity of 18.6 J/(K·mol of atoms).", "The remaining notes are on the crystal's structure and ground state.", "At its size, the gap in r²SCAN is typically 20 to 40% too narrow, by our tests, and can be under half the real one."]}, "run_times": {"this_property": ["Our DFT code, r²SCAN single point (8 atoms, 640 k-points): 21 s on 4 vCPUs (AMD EPYC).", "Our DFT code, r²SCAN single point, 102 runs: from 10 s (8 atoms, 640 k-points) to 57 s (32 atoms, 160 k-points) on 16 vCPUs (AMD EPYC), summing to 48 min.", "Our DFT code, r²SCAN DFPT permittivity and Born charges with their ground state (8 atoms, 250 k-points, further k-points of its own for the field's response): 58 s on 16 vCPUs (Intel Xeon).", "phonopy, phonon spectrum and thermal properties from given force constants (8 atoms): 3 s on 4 vCPUs (AMD EPYC).", "phonopy, phonon density of states from given force constants (8 atoms): 2 s on 4 vCPUs (AMD EPYC).", "phonopy, phonon dispersion from given force constants (8 atoms): 2 s on 4 vCPUs (AMD EPYC).", "Together these used 13 vCPU-hours."]}}